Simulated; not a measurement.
{"formula": "BiFeO3", "space_group": "R3m", "property": "infrared spectrum", "method": {"name": "PBEsol+U (U = 3.5 eV on Fe), from the harmonic vibrations at Γ and the Born charges", "program": "dft", "known_error": "In our tests of r²SCAN on 200 measured infrared and Raman lines of 41 crystals, half of the frequencies were within 1.6% and nine in ten within 7%, soft ones worst, but no intensity was compared with a measurement; none of those tests was in PBEsol+U."}, "notes": ["By symmetry, the optical modes are 3A1 + 4E, seen in both Raman and infrared spectra; and A2, seen in neither.", "The lines are at their harmonic, transverse frequencies. Stability away from Γ wasn't calculated. Intensities are areas, averaged over directions and for a mole of the formula as it's written. A relative one has the largest as 100, and is null where symmetry forbids the line. Brackets give the direction of the field that is absorbed. Only the main shares of the kinetic energy are given. A line with no motion named may still stretch bonds.", "The values leave out spin–orbit coupling.", "The remaining notes are on the crystal's structure and ground state.", "A real form can lie above another if it is made at high pressure or temperature. DFT can also misrank two forms, as r²SCAN puts rutile above anatase, and hcp Co above bcc.", "In our tests on oxides, the gap in r²SCAN with a U missed measured ones by 0.5 eV on average, and was about as often too wide as too narrow.", "r²SCAN+U can choose the wrong magnetic order, or give one to a crystal that really has none."], "caution": "Some of these results are doubtful; see the notes after them.", "structure": {"cell": {"a": 5.626, "c": 7.113}, "sites": [["Bi", "3a", 0, 0, 0], ["Fe", "3a", 0, 0, 0.4245], ["O", "9b", 0.1575, 0.8425, 0.2181]], "relaxed_in": "r²SCAN+U (U = 2.5 eV on Fe)", "starting_structure": "a calculated one from the Materials Project"}, "values": {"infrared_active_lines": 7, "strongest_line_cm-1": 353, "its_intensity_km_per_mol": 1431, "total_intensity_km_per_mol": 5490, "highest_polar_longitudinal_frequency_cm-1": 623, "lines": [{"frequency_cm-1": 121, "symmetry": "E (⊥ c)", "relative_intensity": 53, "raman_active": true, "kinetic_energy": "O 49%, Bi 30%, Fe 21%"}, {"frequency_cm-1": 141, "symmetry": "A2", "relative_intensity": null, "raman_active": false, "kinetic_energy": "O 100%"}, {"frequency_cm-1": 195, "symmetry": "A1 (∥ c)", "relative_intensity": 0, "raman_active": true, "kinetic_energy": "Fe 63%, Bi 28%"}, {"frequency_cm-1": 242, "symmetry": "E (⊥ c)", "relative_intensity": 99, "raman_active": true, "kinetic_energy": "Fe 53%, O 45%"}, {"frequency_cm-1": 353, "symmetry": "A1 (∥ c)", "relative_intensity": 100, "raman_active": true, "kinetic_energy": "O 79%, Fe 16%", "motion": "stretches Fe–O"}, {"frequency_cm-1": 397, "symmetry": "E (⊥ c)", "relative_intensity": 40, "raman_active": true, "kinetic_energy": "O 98%"}, {"frequency_cm-1": 524, "symmetry": "E (⊥ c)", "relative_intensity": 87, "raman_active": true, "kinetic_energy": "O 93%", "motion": "stretches Fe–O"}, {"frequency_cm-1": 604, "symmetry": "A1 (∥ c)", "relative_intensity": 5, "raman_active": true, "kinetic_energy": "O 97%", "motion": "stretches Fe–O"}]}, "ground_state": {"method": "r²SCAN+U", "program": "dft", "energy_above_hull_meV_per_atom": 23, "magnetic_order": "antiferromagnetic"}, "notes_on_the_results": {"notes": ["Perturbation theory here doesn't take r²SCAN+U with spin, so the crystal was relaxed again in PBEsol+U, with a U of 3.5 eV on Fe. These results are for that crystal, and the structure that is given is the one from which it began. The new cell is 1.5% smaller, and its gap on the k-mesh is 2.04 eV.", "The second strongest line, at 242 cm⁻¹, is 99% as strong as the strongest, so a small error could make them change places.", "The Born charges, as means over directions and each element's atoms, are 4.25 for Bi, 4.00 for Fe and −2.75 for O.", "The remaining notes are on the crystal's structure and ground state.", "Another structure of this formula, a measured one (COD 2102909) in space group R3c, lies 20 meV per atom below the crystal."]}, "run_times": {"this_property": ["PBEsol+U single point, 2 runs (10 atoms, spin-polarised): 9 s (4×4×4 k-mesh) and 17 s (7×7×7 k-mesh) on 4 vCPUs (AMD EPYC).", "PBEsol+U relaxation (10 atoms, 4×4×4 k-mesh, spin-polarised, 7 steps): 24 s on 4 vCPUs (AMD EPYC).", "PBEsol+U single point with band energies, 2 runs (10 atoms, 7×7×7 k-mesh, spin-polarised): 26 s (bands at 17 k-points) and 33 s (bands at 61 k-points) on 4 vCPUs (AMD EPYC).", "PBEsol+U DFPT Γ-point phonons, permittivity and Born charges with their ground state (10 atoms, 5×5×5 k-mesh, 6×6×6 k-mesh for the field's response in a reduced basis, spin-polarised): 2.2 min on 16 vCPUs (AMD EPYC).", "Together these used 43 vCPU-minutes."]}}